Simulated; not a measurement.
{"formula": "BaCuIn4", "space_group": "Cmcm", "property": "electric field gradients and quadrupole couplings", "method": {"name": "r²SCAN", "program": "dft", "known_error": "In our tests on 74 crystals, 83 quadrupole couplings of various elements lay typically 10% from the measured ones, and within 25% four times in five, though small ones can be far off."}, "notes": ["Spin–orbit coupling is left out, which can move the gradients at and beside In. In our tests it moved some heavy elements' by next to nothing, and Bi's in Bi₂Se₃ by over half."], "caution": "Some of these results are doubtful; see the notes after them.", "values": {"sites": null}, "structure": {"cell": {"a": 4.642, "b": 17.645, "c": 7.534}, "sites": [["Ba", "4c", 0, 0.382, 0.25], ["Cu", "4c", 0, 0.7264, 0.25], ["In", "4a", 0, 0, 0], ["In", "4c", 0, 0.5765, 0.25], ["In", "8f", 0, 0.1893, 0.0536]], "relaxed_in": "r²SCAN", "starting_structure": "a calculated one from the Alexandria database"}, "ground_state": {"method": "r²SCAN", "program": "dft", "energy_above_hull_meV_per_atom": 79, "magnetic_order": "none"}, "notes_on_the_results": {"notes": ["The gradients are for atoms at rest. Vzz is the tensor's principal value of largest size, in 10²¹ V/m², and η its asymmetry. C_Q is the size of eQVzz/h, for ⁶³Cu, which has spin 3/2 and Q = −220 mb (Stone, IAEA, INDC(NDS)-0833, 2021). A site's number counts its element's sites in the structure's order. None is given as a value, since a gradient at Cu didn't settle.", "The gradient at Cu didn't settle, since its Vzz of about +0.15 changes by 0.05 on a coarser mesh of k-points.", "Vzz at other sites: Ba +4.24, In1 +4.90 (with η = 0.94, so of unsure sign), In2 −9.99, In3 −9.47.", "At another element's site that isn't called unsure, a coarser mesh of k-points may change the gradient by up to a quarter, or by 0.04 × 10²¹ V/m² where it is small."]}, "run_times": {"this_property": ["r²SCAN single point with electric field gradients, 2 runs (12 atoms): 16 s (360 k-points) and 25 s (756 k-points) on 16 vCPUs (AMD EPYC)."]}}